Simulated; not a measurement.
{"formula": "Ni3Sb", "space_group": "Fm-3m", "property": "relaxed structure and formation energy", "method": {"name": "r²SCAN", "program": "dft", "known_error": "On compounds other than oxides and halides in our tests, it missed measured formation enthalpies by 0.06 eV per atom and volumes by 1.6% on average. Its competing phases and elements may have used one too. Put on one zero, their energies agreed within 0.13 meV per atom in nine of ten, but about one magnetic run in fifty ended in another state."}, "notes": ["A learned potential took the relaxation's first steps, and DFT finished it. No distortion of lower symmetry was looked for, except any that an order of spins or orbitals brings, so the crystal may be unstable against one.", "The values with spin–orbit coupling rest on a further run, with no atom moved. All the others leave it out.", "The hull is built from a list of measured and predicted phases of these elements, in the same method. Most of those were relaxed by a learned potential and then loosely by DFT, which in a few left the potential's cell as it was.", "In our tests the cohesive energies of 22 transition metals missed by 0.4 eV per atom on average, and a compound carries its elements' errors in proportion.", "The states at the Fermi level are averaged over about 0.1 eV.", "A label such as Ni1 counts that element's sites, in the structure's order.", "The formation energy is relative to ferromagnetic fcc Ni and rhombohedral Sb.", "A real form can lie above another if it is made at high pressure or temperature. DFT can also misrank two forms, as r²SCAN puts rutile above anatase, and hcp Co above bcc."], "caution": "Some of these results are doubtful; see the notes after them.", "structure": {"cell": {"a": 5.865}, "sites": [["Ni", "4a", 0, 0, 0], ["Ni", "8c", 0.25, 0.25, 0.25], ["Sb", "4b", 0.5, 0.5, 0.5]], "relaxed_in": "r²SCAN", "before_relaxation": {"source": "a calculated one from the Materials Project", "space_group": "Fm-3m", "cell": {"a": 5.864}, "sites": [["Ni", "4a", 0, 0, 0], ["Ni", "8c", 0.25, 0.25, 0.25], ["Sb", "4b", 0.5, 0.5, 0.5]]}}, "values": {"formation_energy_eV_per_atom": -0.06, "energy_above_hull_meV_per_atom": 68, "cohesive_energy_eV_per_atom": 4.19, "band_gap_eV": 0.0, "states_at_fermi_level_per_eV_per_atom": 0.61, "unenhanced_sommerfeld_coefficient_mJ_per_K2_per_mol_of_atoms": 1.43, "density_g_per_cm3": 9.81, "volume_Å3_per_atom": 12.61, "magnetic_order": "none", "formation_energy_with_spin_orbit_eV_per_atom": -0.055, "band_gap_with_spin_orbit_eV": 0.0, "states_at_fermi_level_with_spin_orbit_per_eV_per_atom": 0.61, "dimensions_of_bonding": 3, "is_polar": false, "nearest_neighbours_Å": {"Ni–Ni": 2.54, "Ni–Sb": 2.54}, "neighbours": {"Ni1": "8 Ni at 2.54 Å and 6 Sb at 2.93 Å", "Ni2": "4 Sb at 2.54 Å and 10 Ni (4 at 2.54 and 6 at 2.93 Å)", "Sb": "14 Ni (8 at 2.54 and 6 at 2.93 Å)"}, "lowest_mixture_of_other_formulas": [{"formula": "NiSb", "space_group": "P6_3/mmc", "share_of_atoms": 0.5, "formation_energy_eV_per_atom": -0.255, "structure_is_from": "the Materials Project"}, {"formula": "Ni", "share_of_atoms": 0.5}], "energy_above_that_mixture_meV_per_atom": 68}, "measured": ["Measured on Ni3Sb (δ, Pmmn): formation enthalpy -75.3 kJ/mol.", "Measured on Ni3Sb (Pmmn): volume 13.02 Å³/atom (diffraction)."], "notes_on_the_results": {"notes": ["In a separate calculation of its elastic constants at 0 K, a strain lowered the structure's energy, so it came out mechanically unstable. These values are for it undistorted.", "Another structure of this formula, one built by analogy with a form of Pt₃Sb, in space group I4/mmm, lies 48 meV per atom below the crystal. That structure has a formation energy of −0.107 eV per atom and 12.6 Å³ per atom, and is listed with 8 atoms in its primitive cell. On its own mesh of k-points, that structure's gap is zero in r²SCAN (a full calculation may find another magnetic order, and a gap that differs by about 1 eV).", "Another structure of this formula, a measured one (COD 1537947) in space group Pmmn, lies 40 meV per atom below the crystal.", "The relaxed crystal is itself among the listed phases, one from the Materials Project, and the Materials Project or the COD lists a sample in its space group.", "No lower state came from starting with parallel or opposed spins."]}, "run_times": {"relaxation_and_ground_state": ["r²SCAN single point, 8 runs: from 4 s (4 atoms, 6×6×6 k-mesh, spin-polarised) to 18 s (8 atoms, 432 k-points, spin-polarised, light settings) on 4 vCPUs (AMD EPYC), summing to 62 s.", "r²SCAN relaxation, 2 runs (4 atoms): 7 s (9×9×9 k-mesh, 7 steps) and 9 s (16×16×16 k-mesh, 4 steps) on 4 vCPUs (AMD EPYC).", "r²SCAN single point with band energies (4 atoms, 1,024 k-points, bands at 145 k-points): 6 s on 4 vCPUs (AMD EPYC).", "r²SCAN single point with density of states (4 atoms, 14×14×14 k-mesh): 4 s on 4 vCPUs (AMD EPYC).", "r²SCAN+SOC single point with density of states (4 atoms, 14×14×14 k-mesh): 8 s on 16 vCPUs (AMD EPYC).", "Together these used 8.0 vCPU-minutes."]}}